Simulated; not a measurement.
{"formula": "Mn2NiCuSb2", "space_group": "R3m", "property": "Bader charges", "method": {"name": "r²SCAN, with Bader's analysis of the density", "program": "our DFT code", "known_error": "In our tests on over 100 crystals, our DFT code's and VASP's mean charges of an element differed by 0.01 e in the median, and by about 0.3 e at most, in perchlorates, where our DFT code's match a calculation with all the electrons."}, "notes": ["Sites are numbered by element in the order of the structure's list, and are given only where an element's atoms differ by 0.05 e or more.", "A Bader charge is not an oxidation state: in a salt it's usually smaller, and in an alloy it also counts how the atoms share the space.", "Our own script averages the atoms' charges, and gives any maximum of the density on a bond between two like atoms of a non-metal or metalloid to those atoms.", "Electrons between the atoms, as in an electride, count as an atom's unless the density has a maximum there.", "The values leave out spin–orbit coupling.", "The remaining notes are on the crystal's structure and ground state.", "r²SCAN can give a metal moments that are too large, or that the real one lacks, and can choose the wrong order.", "r²SCAN's large moments on Mn made several metals' volumes over 5% too large in our tests."], "values": {"mean_charges_e": {"Mn": 0.82, "Ni": -0.58, "Cu": -0.43, "Sb": -0.32}, "charges_of_unlike_sites_e": {"Sb1": -0.35, "Sb2": -0.28}, "mean_basin_volumes_Å3": {"Mn": 13.3, "Ni": 14.6, "Cu": 14.9, "Sb": 25.7}}, "structure": {"cell": {"a": 4.235, "c": 20.768}, "sites": [["Mn", "3a", 0, 0, 0], ["Mn", "3a", 0, 0, 0.4942], ["Ni", "3a", 0, 0, 0.1215], ["Cu", "3a", 0, 0, 0.6224], ["Sb", "3a", 0, 0, 0.2446], ["Sb", "3a", 0, 0, 0.7493]], "relaxed_in": "r²SCAN", "starting_structure": "a calculated one from the Materials Project"}, "ground_state": {"method": "r²SCAN", "program": "our DFT code", "energy_above_hull_meV_per_atom": 2, "magnetic_order": "ferromagnetic"}, "run_times": {"this_property": ["Our DFT code, r²SCAN single point with Bader charges (6 atoms, 864 k-points, spin-polarised): 2.0 min on 4 vCPUs (AMD EPYC)."]}}